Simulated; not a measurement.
{"series": "Pb adatoms on faces of Au", "what_changes": "the face", "about": "These values are gathered from the members' own records, and the series may have further members that aren't given here. A pair of members is compared in the methods that have both. The methods disagree on it if two put it in opposite orders, each by more than any stated margin, and it's otherwise too close to tell if one is within that margin. Signs are counted likewise. A percentage is null where the mean size is within the margin. Agreement between methods doesn't show that they're right.", "quantities": [{"quantity": "barrier for hopping, in the easiest direction, in eV", "methods_and_checks": ["Plane-wave PAW in the DFT code. Sites and paths were searched on a learned potential that was corrected to each member's first method, and were converged in every semilocal one, while any hybrid's values are single points. A barrier for hopping is the highest saddle on the lowest route that was found from the adatom's lowest site to a copy of it, less that site's energy. On flat faces, mostly of metals, r²SCAN+rVV10's barriers have a median error of 26% against 87 measurements, which misses our mark of 20%."], "members": [{"member": "Au(100)", "r²SCAN+rVV10": 0.598, "PBEsol": 0.633, "RPBE": 0.507}, {"member": "Au(111)", "r²SCAN+rVV10": 0.1, "PBEsol": 0.105, "RPBE": 0.073}], "agreement": {"margin": 0.02, "all methods": {"on_each_member's_sign": {"agree": 2, "disagree": 0}, "on_each_pair's_order": {"agree": 1, "disagree": 0}}, "PBEsol against r²SCAN+rVV10": {"on_each_member's_sign": {"agree": 2, "disagree": 0}, "on_each_pair's_order": {"agree": 1, "disagree": 0}, "mean_difference": 0.02, "mean_absolute_difference_as_percent_of_the_mean_size": 5.7, "mean_absolute_difference_in_changes_between_members_as_percent_of_their_mean_size": 6.0}, "RPBE against r²SCAN+rVV10": {"on_each_member's_sign": {"agree": 2, "disagree": 0}, "on_each_pair's_order": {"agree": 1, "disagree": 0}, "mean_difference": -0.059, "mean_absolute_difference_as_percent_of_the_mean_size": 16.9, "mean_absolute_difference_in_changes_between_members_as_percent_of_their_mean_size": 12.9}}}, {"quantity": "adsorption energy, in eV", "methods_and_checks": ["Plane-wave PAW in the DFT code. Sites and paths were searched on a learned potential that was corrected to each member's first method, and were converged in every semilocal one, while any hybrid's values are single points. An adsorption energy is from the clean slab and the free atom, and is negative where the atom binds. Against 26 measured adsorption energies of metal atoms, nearly all on metals, r²SCAN+rVV10's median error is 26% (0.53 eV; always guessing the measured median gives 15%), and it binds too strongly in 21. That misses our mark of 10%."], "members": [{"member": "Au(100)", "r²SCAN+rVV10": -4.003, "PBEsol": -4.199, "RPBE": -3.205}, {"member": "Au(111)", "r²SCAN+rVV10": -3.487, "PBEsol": -3.671, "RPBE": -2.772}], "agreement": {"margin": 0.02, "all methods": {"on_each_member's_sign": {"agree": 2, "disagree": 0}, "on_each_pair's_order": {"agree": 1, "disagree": 0}}, "PBEsol against r²SCAN+rVV10": {"on_each_member's_sign": {"agree": 2, "disagree": 0}, "on_each_pair's_order": {"agree": 1, "disagree": 0}, "mean_difference": -0.19, "mean_absolute_difference_as_percent_of_the_mean_size": 5.1, "mean_absolute_difference_in_changes_between_members_as_percent_of_their_mean_size": 2.3}, "RPBE against r²SCAN+rVV10": {"on_each_member's_sign": {"agree": 2, "disagree": 0}, "on_each_pair's_order": {"agree": 1, "disagree": 0}, "mean_difference": 0.757, "mean_absolute_difference_as_percent_of_the_mean_size": 20.2, "mean_absolute_difference_in_changes_between_members_as_percent_of_their_mean_size": 16.1}}}]}